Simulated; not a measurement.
{"material": "amorphous Ga₀.₇La₀.₃O₁.₅ on monolayer WS₂", "family": "amorphous insulators on monolayer channels", "design": {"channel": "WS2", "host": "Ga", "guest": "La", "share": 0.3, "nitrogen": 0}, "what": "one periodic stack of amorphous Ga₀.₇La₀.₃O₁.₅ and monolayer WS₂, with two interfaces", "formula": "Ga35La15W12H8O79S24", "method": "A stack is periodic, with one perfect trigonal prismatic sheet of 12 formula units between the two faces of a film of the insulator. The film was melted and quenched alone by the learned potential PET-MAD, with every mass set to 25 u, and four hydrogens on each face, which extra anions balance (two H₂O in an oxide). Restraints kept it within 21 Å, the anions apart, and each hydrogen on an anion near its face. That potential, with D3's dispersion, laid the sheet on the film and set the stack's height. Then r²SCAN+rVV10 relaxed its atoms for up to about eight steps at Γ, and r²SCAN at one other k-point lined up the sheet and the film's middle by the potentials at their atoms. The insulator's edges are medians over 6 cells of the glass alone, which PET-MAD quenched and r²SCAN relaxed. They are from PBE0 with 1/ε∞ of exact exchange, in one snapshot of PET-MAD's zero-point and 300 K vibrations. The sheet is cut from the 2H crystal, as r²SCAN+rVV10 relaxes that. Its edges are the free sheet's in HSE06, each moved as spin–orbit coupling moves r²SCAN's. The code is our DFT code, but for the crystal, the spin–orbit shifts and the glass's ε∞, which are VASP's.", "check_against_measurements": {"summary": "This method failed its check, against 20 barriers for holes by photoemission on MoS₂ and WS₂ of one or more layers. A change of insulator was 1.31 eV off (root mean square), where 0.5 was allowed and predicting no change gives 1.28. The values were 1.0 eV off, and the worst, one each of TiO₂ and ZnO, 2.5 eV. Three changes of channel on silica were 0.95 eV off, against 0.57. Six conduction edges by internal photoemission were from 0.4 eV too low to 1.4 eV too high. These figures are from before hydrogen was tethered to the anions in the melt. The channel's gap, which the barrier for electrons subtracts, is unchecked, as are the density, the permittivity and the bonds.", "properties": {}}, "caveats": ["The barriers rest on the dipoles of the film's faces, which the potential and the assumed amount of hydrogen set, and the standard errors leave that out. The potential feels no long-range field, and nothing keeps a film unpolarised. So a stack's barriers are for the film's middle, between faces whose own can differ by 2 eV. An insulator that is grown on a sheet may meet it quite differently, and its screening of the sheet's gap isn't included.", "A stack has a gap if r²SCAN gives it over 0.3 eV at its one k-point. The others are averaged in, and the mean is unsound if they are the majority.", "By our own rule, a cell is partly crystallised if its cations' strongest Bragg peak is over half a perfect crystal's. Glassy ones have 0.15 to 0.4 of it, and some lie between.", "The hybrid's gaps of these glasses can miss those of real films by about 2 eV either way. Silica's is 9.9 eV against a measured 8.9 (Afanas'ev and Stesmans, 2000).", "The quick quench leaves defects in some films, such as molecules of water, or silicon with under four anions."], "this_stack": {"electron_barrier_ev": 0.881, "hole_barrier_ev": 2.095, "r2scan_gap_at_one_k_point_ev": 2.384}, "mean_of_all_stacks": {"electron_barrier_ev": 1.283, "hole_barrier_ev": 1.693, "percent_with_a_gap": 100.0}, "partly_crystallised": false, "strongest_bragg_peak_of_the_cations": 0.198, "closest_pair_across_without_hydrogen": {"atoms": "S–O", "angstrom": 2.8}, "hydrogens_on_no_anion": 0, "quench_ps": 15.3, "structure_from_learned_potential": {"lattice_angstrom": [[10.97, 0.0, 0.0], [-5.485, 9.5, 0.0], [0.0, 0.0, 26.732]], "sites_fractional": [["W", 0.1564, 0.6738, 0.0567], ["S", 0.8244, 0.3394, 0.9982], ["S", 0.8231, 0.3421, 0.1154], ["W", 0.3243, 0.0067, 0.057], ["S", 0.9908, 0.6742, 0.9977], ["S", 0.9877, 0.6714, 0.114], ["W", 0.1558, 0.1748, 0.0577], ["S", 0.8239, 0.8423, 0.9986], ["S", 0.8237, 0.8399, 0.1154], ["W", 0.3232, 0.5082, 0.0579], ["S", 0.9895, 0.1746, 0.9997], ["S", 0.9898, 0.1744, 0.1163], ["W", 0.4897, 0.8407, 0.0572], ["S", 0.1569, 0.5065, 0.999], ["S", 0.1561, 0.5084, 0.1158], ["W", 0.4898, 0.3407, 0.057], ["S", 0.1579, 0.0082, 0.9994], ["S", 0.1566, 0.0076, 0.1142], ["W", 0.6565, 0.674, 0.0566], ["S", 0.3216, 0.3414, 0.0003], ["S", 0.3238, 0.3411, 0.116], ["W", 0.8235, 0.0076, 0.0578], ["S", 0.4887, 0.6735, 0.9987], ["S", 0.491, 0.6749, 0.1156], ["W", 0.657, 0.1745, 0.0571], ["S", 0.3234, 0.8405, 0.9984], ["S", 0.3221, 0.8398, 0.1154], ["W", 0.8224, 0.5063, 0.0557], ["S", 0.4896, 0.174, 0.9984], ["S", 0.4896, 0.174, 0.1156], ["W", 0.9893, 0.8394, 0.0566], ["S", 0.655, 0.5067, 0.9975], ["S", 0.6572, 0.5076, 0.1147], ["W", 0.9895, 0.3407, 0.0575], ["S", 0.6574, 0.0074, 0.9991], ["S", 0.6562, 0.0078, 0.1161], ["O", 0.4824, 0.3167, 0.3972], ["La", 0.5944, 0.1459, 0.553], ["Ga", 0.0945, 0.8434, 0.3645], ["O", 0.4165, 0.4244, 0.6963], ["Ga", 0.9524, 0.2121, 0.658], ["O", 0.3373, 0.2986, 0.8954], ["O", 0.8858, 0.2626, 0.3853], ["O", 0.6481, 0.7228, 0.3881], ["Ga", 0.3795, 0.7546, 0.6483], ["O", 0.4933, 0.8173, 0.3282], ["Ga", 0.4505, 0.7521, 0.5215], ["O", 0.9379, 0.3293, 0.785], ["O", 0.0614, 0.0698, 0.9042], ["O", 0.6429, 0.8439, 0.516], ["O", 0.9193, 0.7573, 0.3936], ["O", 0.4603, 0.2887, 0.5958], ["Ga", 0.7757, 0.0027, 0.4842], ["O", 0.9101, 0.0263, 0.5394], ["Ga", 0.2763, 0.1446, 0.6077], ["Ga", 0.8944, 0.3255, 0.4604], ["Ga", 0.9334, 0.3075, 0.3182], ["Ga", 0.2688, 0.4632, 0.7067], ["Ga", 0.6451, 0.416, 0.6283], ["Ga", 0.9773, 0.8325, 0.2434], ["O", 0.9976, 0.3143, 0.5996], ["O", 0.2388, 0.3676, 0.3726], ["O", 0.0145, 0.5874, 0.7217], ["O", 0.7706, 0.5896, 0.7645], ["O", 0.7414, 0.3969, 0.5711], ["Ga", 0.4275, 0.2591, 0.711], ["O", 0.444, 0.9636, 0.6788], ["O", 0.2845, 0.8248, 0.7518], ["Ga", 0.84, 0.8714, 0.3864], ["Ga", 0.2467, 0.9125, 0.6932], ["O", 0.5795, 0.8388, 0.7927], ["O", 0.1053, 0.2882, 0.704], ["Ga", 0.2622, 0.3641, 0.3037], ["O", 0.3891, 0.882, 0.5321], ["O", 0.0209, 0.5184, 0.4534], ["O", 0.5703, 0.2509, 0.2577], ["La", 0.0995, 0.0224, 0.4896], ["O", 0.8467, 0.6445, 0.4964], ["O", 0.114, 0.8261, 0.2058], ["La", 0.2387, 0.6769, 0.3011], ["La", 0.2872, 0.4765, 0.8596], ["O", 0.2497, 0.5485, 0.6505], ["Ga", 0.4786, 0.8803, 0.7437], ["O", 0.2639, 0.25, 0.4571], ["O", 0.1369, 0.2471, 0.8193], ["O", 0.3314, 0.8663, 0.2511], ["O", 0.6917, 0.4827, 0.3286], ["O", 0.9853, 0.9972, 0.2307], ["La", 0.5436, 0.3533, 0.8543], ["La", 0.7273, 0.8628, 0.6047], ["Ga", 0.9958, 0.1684, 0.8705], ["O", 0.8326, 0.2683, 0.6816], ["Ga", 0.6899, 0.1745, 0.3953], ["O", 0.4763, 0.7387, 0.5949], ["O", 0.8075, 0.149, 0.2824], ["O", 0.7238, 0.3229, 0.4389], ["La", 0.5894, 0.6425, 0.7561], ["Ga", 0.9423, 0.9503, 0.7043], ["O", 0.7861, 0.7771, 0.6921], ["O", 0.9012, 0.043, 0.7543], ["O", 0.2637, 0.5432, 0.7664], ["O", 0.9409, 0.0433, 0.6476], ["O", 0.7665, 0.3817, 0.8462], ["O", 0.84, 0.9187, 0.3216], ["O", 0.3471, 0.2539, 0.3123], ["Ga", 0.7387, 0.0134, 0.7925], ["O", 0.1436, 0.8375, 0.4769], ["La", 0.7649, 0.3725, 0.7518], ["La", 0.3587, 0.9301, 0.4375], ["O", 0.0313, 0.763, 0.3011], ["O", 0.641, 0.5784, 0.5941], ["Ga", 0.4463, 0.288, 0.4677], ["O", 0.2952, 0.6834, 0.8858], ["Ga", 0.0237, 0.2177, 0.5504], ["Ga", 0.2253, 0.8337, 0.568], ["La", 0.2297, 0.4746, 0.4466], ["Ga", 0.925, 0.0707, 0.2774], ["O", 0.6731, 0.0494, 0.617], ["Ga", 0.6372, 0.1159, 0.6764], ["Ga", 0.0192, 0.6537, 0.4923], ["O", 0.5065, 0.5267, 0.8315], ["O", 0.196, 0.2341, 0.5715], ["Ga", 0.939, 0.3999, 0.8498], ["La", 0.5663, 0.0236, 0.2674], ["O", 0.7707, 0.1645, 0.5008], ["Ga", 0.8905, 0.6773, 0.7117], ["O", 0.0839, 0.5928, 0.8328], ["Ga", 0.534, 0.2928, 0.3243], ["O", 0.5001, 0.2762, 0.7728], ["La", 0.3846, 0.4757, 0.5912], ["O", 0.4046, 0.7342, 0.4424], ["O", 0.2213, 0.7838, 0.6378], ["O", 0.8955, 0.9866, 0.4397], ["O", 0.4907, 0.7525, 0.6994], ["O", 0.5625, 0.1439, 0.3462], ["Ga", 0.0295, 0.2364, 0.7673], ["Ga", 0.5435, 0.8132, 0.3943], ["O", 0.2802, 0.1042, 0.6773], ["O", 0.811, 0.5344, 0.663], ["Ga", 0.8627, 0.5735, 0.2934], ["La", 0.614, 0.6921, 0.2909], ["Ga", 0.2824, 0.2236, 0.384], ["La", 0.7189, 0.5354, 0.4179], ["O", 0.6399, 0.0713, 0.7471], ["O", 0.0332, 0.347, 0.8926], ["O", 0.1889, 0.0261, 0.3917], ["O", 0.1974, 0.9834, 0.5711], ["O", 0.0799, 0.6537, 0.5563], ["O", 0.0694, 0.2641, 0.2916], ["O", 0.4328, 0.1281, 0.49], ["O", 0.3629, 0.5429, 0.2813], ["La", 0.005, 0.5196, 0.6315], ["Ga", 0.7068, 0.5282, 0.5384], ["O", 0.0539, 0.8636, 0.7087], ["Ga", 0.1551, 0.6343, 0.7675], ["O", 0.6327, 0.9955, 0.4221], ["O", 0.9685, 0.4842, 0.2993], ["O", 0.0407, 0.2975, 0.4883], ["O", 0.5622, 0.4627, 0.4919], ["O", 0.6371, 0.8602, 0.233], ["O", 0.5878, 0.2687, 0.6772], ["O", 0.8046, 0.663, 0.2477], ["O", 0.3393, 0.5582, 0.5211], ["O", 0.2181, 0.779, 0.3729], ["O", 0.813, 0.0824, 0.8519], ["H", 0.6752, 0.8674, 0.1999], ["H", 0.2493, 0.8607, 0.2312], ["H", 0.5373, 0.2863, 0.2311], ["H", 0.1415, 0.894, 0.1791], ["H", 0.3622, 0.782, 0.8884], ["H", 0.2542, 0.2102, 0.9047], ["H", 0.9877, 0.9884, 0.9206], ["H", 0.1691, 0.6456, 0.8584]]}, "structure_after_r2scan": {"lattice_angstrom": [[10.97, 0.0, 0.0], [-5.485, 9.5, 0.0], [0.0, 0.0, 26.732]], "sites_fractional": [["W", 0.1418, 0.6844, 0.0607], ["S", 0.8094, 0.3503, 0.0017], ["S", 0.8082, 0.352, 0.1196], ["W", 0.3099, 0.0177, 0.0608], ["S", 0.9756, 0.6844, 0.0014], ["S", 0.9728, 0.6816, 0.1186], ["W", 0.1414, 0.1857, 0.0611], ["S", 0.8092, 0.8521, 0.0021], ["S", 0.8086, 0.85, 0.1194], ["W", 0.3085, 0.5186, 0.0615], ["S", 0.975, 0.1856, 0.0028], ["S", 0.9751, 0.1849, 0.1203], ["W", 0.4758, 0.8511, 0.0607], ["S", 0.1418, 0.5175, 0.0024], ["S", 0.1417, 0.5188, 0.1201], ["W", 0.4745, 0.3512, 0.0607], ["S", 0.1439, 0.0186, 0.0029], ["S", 0.1425, 0.0194, 0.1183], ["W", 0.6417, 0.6843, 0.0605], ["S", 0.3068, 0.3522, 0.003], ["S", 0.3089, 0.3517, 0.1201], ["W", 0.8093, 0.0184, 0.0612], ["S", 0.4746, 0.6838, 0.002], ["S", 0.4764, 0.6851, 0.1197], ["W", 0.6426, 0.185, 0.0608], ["S", 0.309, 0.851, 0.0019], ["S", 0.3094, 0.8505, 0.1192], ["W", 0.8079, 0.517, 0.0599], ["S", 0.4757, 0.1849, 0.0019], ["S", 0.4758, 0.1851, 0.1195], ["W", 0.9754, 0.8504, 0.0606], ["S", 0.6405, 0.517, 0.0014], ["S", 0.6419, 0.5176, 0.1191], ["W", 0.9752, 0.3514, 0.0613], ["S", 0.6429, 0.0181, 0.0022], ["S", 0.6417, 0.0184, 0.1198], ["O", 0.484, 0.317, 0.3957], ["La", 0.5948, 0.1438, 0.5512], ["Ga", 0.0997, 0.8407, 0.3636], ["O", 0.421, 0.4226, 0.6945], ["Ga", 0.9573, 0.21, 0.6581], ["O", 0.3496, 0.3076, 0.8971], ["O", 0.8902, 0.2586, 0.3852], ["O", 0.6541, 0.7185, 0.3865], ["Ga", 0.3789, 0.7419, 0.646], ["O", 0.4964, 0.8106, 0.328], ["Ga", 0.4553, 0.7461, 0.5186], ["O", 0.9494, 0.3336, 0.784], ["O", 0.0534, 0.0773, 0.913], ["O", 0.6479, 0.8355, 0.5146], ["O", 0.9242, 0.7521, 0.3924], ["O", 0.464, 0.2837, 0.594], ["Ga", 0.7805, 0.9971, 0.4842], ["O", 0.9141, 0.023, 0.5388], ["Ga", 0.2797, 0.1397, 0.6061], ["Ga", 0.8945, 0.3211, 0.4604], ["Ga", 0.9376, 0.3029, 0.318], ["Ga", 0.2699, 0.4544, 0.7059], ["Ga", 0.6508, 0.4159, 0.6269], ["Ga", 0.9796, 0.831, 0.2441], ["O", 0.0061, 0.3124, 0.5997], ["O", 0.2401, 0.3672, 0.3704], ["O", 0.0185, 0.5842, 0.72], ["O", 0.7728, 0.5862, 0.7618], ["O", 0.746, 0.395, 0.5696], ["Ga", 0.432, 0.257, 0.7089], ["O", 0.4486, 0.9741, 0.6809], ["O", 0.2878, 0.8202, 0.7499], ["Ga", 0.8461, 0.8676, 0.3859], ["Ga", 0.252, 0.9116, 0.6919], ["O", 0.5805, 0.8366, 0.7901], ["O", 0.1081, 0.2801, 0.7047], ["Ga", 0.2641, 0.3584, 0.3015], ["O", 0.3959, 0.8786, 0.5293], ["O", 0.0183, 0.5145, 0.451], ["O", 0.5683, 0.2397, 0.2587], ["La", 0.1072, 0.0212, 0.4887], ["O", 0.8515, 0.6424, 0.4955], ["O", 0.1235, 0.8408, 0.2058], ["La", 0.2406, 0.6656, 0.3011], ["La", 0.2917, 0.4755, 0.857], ["O", 0.2519, 0.5407, 0.6498], ["Ga", 0.484, 0.884, 0.7409], ["O", 0.2649, 0.2494, 0.4552], ["O", 0.1367, 0.2393, 0.8208], ["O", 0.3337, 0.849, 0.2481], ["O", 0.6964, 0.4755, 0.328], ["O", 0.9784, 0.9902, 0.2284], ["La", 0.5493, 0.354, 0.8508], ["La", 0.7262, 0.859, 0.6048], ["Ga", 0.9955, 0.1696, 0.8719], ["O", 0.8376, 0.2688, 0.6794], ["Ga", 0.6943, 0.1689, 0.3948], ["O", 0.4764, 0.7306, 0.5922], ["O", 0.807, 0.1433, 0.284], ["O", 0.7238, 0.3161, 0.4382], ["La", 0.5935, 0.6427, 0.7526], ["Ga", 0.9473, 0.9482, 0.7029], ["O", 0.7909, 0.7754, 0.69], ["O", 0.9044, 0.0373, 0.7539], ["O", 0.2706, 0.5416, 0.7645], ["O", 0.9412, 0.0401, 0.6465], ["O", 0.7724, 0.3825, 0.8443], ["O", 0.8499, 0.9149, 0.3209], ["O", 0.3474, 0.2477, 0.3114], ["Ga", 0.7407, 0.0098, 0.7911], ["O", 0.1493, 0.8356, 0.4749], ["La", 0.7723, 0.3713, 0.7499], ["La", 0.3665, 0.93, 0.4353], ["O", 0.0359, 0.7591, 0.3001], ["O", 0.6431, 0.5747, 0.593], ["Ga", 0.4473, 0.2864, 0.4661], ["O", 0.2978, 0.6774, 0.888], ["Ga", 0.0267, 0.2139, 0.5501], ["Ga", 0.2331, 0.8303, 0.5659], ["La", 0.2274, 0.4711, 0.4447], ["Ga", 0.9245, 0.066, 0.2766], ["O", 0.6702, 0.0463, 0.6154], ["Ga", 0.6414, 0.1178, 0.675], ["Ga", 0.024, 0.6525, 0.4906], ["O", 0.5091, 0.5259, 0.8276], ["O", 0.1997, 0.2275, 0.5687], ["Ga", 0.9454, 0.4032, 0.8486], ["La", 0.565, 0.0136, 0.27], ["O", 0.77, 0.1569, 0.4996], ["Ga", 0.8961, 0.6756, 0.7098], ["O", 0.0911, 0.595, 0.831], ["Ga", 0.5349, 0.2865, 0.325], ["O", 0.5025, 0.2714, 0.771], ["La", 0.3867, 0.4687, 0.5887], ["O", 0.4078, 0.7292, 0.4413], ["O", 0.2314, 0.7827, 0.6361], ["O", 0.9005, 0.9829, 0.4392], ["O", 0.5021, 0.7613, 0.6952], ["O", 0.5592, 0.1354, 0.3483], ["Ga", 0.0313, 0.2295, 0.7682], ["Ga", 0.5482, 0.8066, 0.3937], ["O", 0.2827, 0.1034, 0.6755], ["O", 0.8188, 0.5362, 0.6601], ["Ga", 0.8679, 0.5701, 0.2933], ["La", 0.6182, 0.6858, 0.2895], ["Ga", 0.2827, 0.2216, 0.3828], ["La", 0.7246, 0.5317, 0.4171], ["O", 0.65, 0.0744, 0.7457], ["O", 0.037, 0.3497, 0.8922], ["O", 0.1929, 0.0239, 0.3907], ["O", 0.2003, 0.9765, 0.5705], ["O", 0.0877, 0.6505, 0.5541], ["O", 0.0711, 0.2589, 0.2896], ["O", 0.4278, 0.124, 0.4887], ["O", 0.3674, 0.5376, 0.2798], ["La", 0.0081, 0.5162, 0.6291], ["Ga", 0.7108, 0.5264, 0.5371], ["O", 0.0592, 0.8616, 0.7065], ["Ga", 0.1603, 0.6314, 0.7652], ["O", 0.6356, 0.989, 0.4208], ["O", 0.9734, 0.4802, 0.2995], ["O", 0.0422, 0.2983, 0.4891], ["O", 0.5664, 0.4593, 0.4907], ["O", 0.6474, 0.8614, 0.234], ["O", 0.5947, 0.2721, 0.676], ["O", 0.8088, 0.659, 0.2476], ["O", 0.3431, 0.5518, 0.5184], ["O", 0.2245, 0.7777, 0.3715], ["O", 0.8153, 0.0806, 0.8503], ["H", 0.7029, 0.8785, 0.204], ["H", 0.2551, 0.8537, 0.2298], ["H", 0.5289, 0.2683, 0.2321], ["H", 0.1541, 0.9211, 0.184], ["H", 0.3668, 0.7751, 0.8919], ["H", 0.266, 0.2194, 0.9058], ["H", 0.9904, 0.9773, 0.9123], ["H", 0.1723, 0.6447, 0.8571]]}, "definitions": "The barrier for holes is the channel's valence edge less the insulator's, and that for electrons is the insulator's conduction edge less the channel's. By our own rule, the glass's valence edge passes over one filled level for every 20 anions, which in oxides usually puts it 0.2 to 0.7 eV under the highest, and with nitrogen can put it further. Its conduction edge passes over up to as many empty levels that are spread over fewer than ten atoms.", "run_times": ["r²SCAN and HSE06 on the channel in our DFT code, 2 runs (3 to 12 atoms): 22 to 28 s each on 16 vCPUs (AMD EPYC, Intel Xeon).", "melt, quench and vibrations of the glass with PET-MAD, 6 runs (110 atoms): 2,266 to 2,457 s each on 4 vCPUs (AMD EPYC).", "r²SCAN relaxation of the glass in our DFT code, 6 runs (110 atoms): 172 to 294 s each on 16 vCPUs (AMD EPYC, Intel Xeon).", "levels of the glass in our DFT code, once with HSE06 and twice with dielectric-dependent PBE0, 6 runs (110 atoms): 344 to 837 s each on 16 vCPUs (AMD EPYC, Intel Xeon).", "melt and quench of the film with PET-MAD, 16 runs (137 atoms): 1,818 to 2,913 s each on 4 vCPUs (AMD EPYC).", "relaxation of the sheet on the film with PET-MAD and D3, 16 runs (173 atoms): 175 to 677 s each on 4 vCPUs (AMD EPYC, Intel Xeon).", "r²SCAN+rVV10 relaxation of the stack in our DFT code, 16 runs (173 atoms): 71 to 348 s each on 16 vCPUs (AMD EPYC, Intel Xeon)."]}